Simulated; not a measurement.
{"formula": "Ba(O2)2", "space_group": "C2", "property": "relaxed structure and formation energy", "method": {"name": "r²SCAN", "program": "dft", "known_error": "On oxides and halides in our tests, it missed measured formation enthalpies by 0.07 eV per atom and volumes by 1% on average. Its competing phases and elements may have used one too. Put on one zero, their energies agreed within 0.13 meV per atom in nine of ten, but about one magnetic run in fifty ended in another state."}, "notes": ["DFT took every step of the relaxation. No distortion of lower symmetry was looked for, except any that an order of spins or orbitals brings, so the crystal may be unstable against one.", "The hull is built from a list of measured and predicted phases of these elements, in the same method. Most of those were relaxed by a learned potential and then loosely by DFT, which in a few left the potential's cell as it was.", "A label such as O1 counts that element's sites, in the structure's order.", "The formation energy is relative to bcc Ba and O₂ molecules.", "Its gap is called direct or indirect in the zone of the magnetic cell, which is twice as large as the crystal's primitive cell and folds its bands.", "Where the moments lie on non-metals, the gap in r²SCAN can be far narrower than a hybrid functional's.", "r²SCAN can choose the wrong magnetic order, or give one to a crystal that really has none."], "caution": "Some of these results are doubtful; see the notes after them.", "values": {"formation_energy_eV_per_atom": -1.178, "energy_above_hull_meV_per_atom": 86, "cohesive_energy_eV_per_atom": 3.86, "band_gap_eV": 0.65, "gap_is_direct": false, "least_direct_gap_eV": 0.7, "density_g_per_cm3": 4.34, "volume_Å3_per_atom": 15.42, "magnetic_order": "antiferromagnetic", "kind_of_order_is_decided_in_this_method": true, "net_moment_μB_per_formula_unit": 0.0, "dimensions_of_bonding": 3, "is_polar": true, "nearest_neighbours_Å": {"O–O": 1.32, "Ba–O": 2.78}, "neighbours": {"Ba": "12 O at 2.78 to 2.99 Å", "O1": "1 O at 1.32 Å and 3 Ba (2 at 2.79 and 1 at 2.86 Å)", "O2": "1 O at 1.32 Å and 3 Ba (1 at 2.78, 1 at 2.81 and 1 at 2.99 Å)"}, "lowest_mixture_of_other_formulas": [{"formula": "BaO2", "space_group": "I4/mmm", "share_of_atoms": 0.6, "formation_energy_eV_per_atom": -2.087, "structure_is_from": "the Materials Project"}, {"formula": "O2", "space_group": "C2/m", "share_of_atoms": 0.4, "formation_energy_eV_per_atom": -0.028, "structure_is_from": "the Materials Project"}], "energy_above_that_mixture_meV_per_atom": 86}, "structure": {"cell": {"a": 8.294, "b": 4.441, "c": 4.421, "beta": 108.78}, "sites": [["Ba", "2a", 0, 0, 0], ["O", "4c", 0.1447, 0.4906, 0.7877], ["O", "4c", 0.1879, 0.2605, 0.6395]], "relaxed_in": "r²SCAN", "before_relaxation": {"source": "a calculated one from the Alexandria database", "space_group": "C2", "cell": {"a": 8.278, "b": 4.534, "c": 4.437, "beta": 106.79}, "sites": [["Ba", "2a", 0, 0, 0], ["O", "4c", 0.1388, 0.5076, 0.7739], ["O", "4c", 0.1844, 0.2677, 0.6393]]}}, "notes_on_the_results": {"notes": ["Through its 12 O, Ba shares faces with 4 Ba, edges with 4 Ba, and corners with 4 Ba.", "Started from a learned potential's guess instead, DFT relaxes the crystal into another form, which isn't clearly lower.", "Another structure of this formula, one from the Materials Project in space group P2_1/c, lies 2 meV per atom above the crystal, which counts as a tie, and its volume is about 2% smaller."]}, "run_times": {"relaxation_and_ground_state": ["The learned potential PET-MAD, first guess at the structure, which DFT may not use (5 atoms): 15 s on 4 vCPUs (AMD EPYC).", "r²SCAN single point, 7 runs (5 atoms): from 7 s (135 k-points, spin-polarised) to 16 s (384 k-points, spin-polarised, light settings) on 4 vCPUs (AMD EPYC), summing to 79 s.", "r²SCAN single point, 8 runs (spin-polarised): from 9 s (10 atoms, 192 k-points, light settings) to 21 s (10 atoms, 576 k-points) on 16 vCPUs (AMD EPYC), summing to 98 s.", "r²SCAN relaxation, 2 runs (5 atoms): 11 s (135 k-points, 11 steps) and 15 s (180 k-points, spin-polarised, 5 steps) on 4 vCPUs (AMD EPYC).", "r²SCAN relaxation, 2 runs (spin-polarised): 12 s (10 atoms, 120 k-points, 6 steps) and 13 s (5 atoms, 540 k-points, 5 steps) on 16 vCPUs (AMD EPYC).", "r²SCAN single point (5 atoms, 384 k-points, spin-polarised, light settings): 20 s on 4 vCPUs (AMD EPYC).", "r²SCAN single point with band energies, 2 runs (10 atoms, 576 k-points, spin-polarised): 26 s (bands at 16 k-points) and 39 s (bands at 217 k-points) on 16 vCPUs (AMD EPYC).", "Together these used 59 vCPU-minutes."]}}